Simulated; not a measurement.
{"material": "amorphous Al₀.₅Ta₀.₅O₁.₂₂N₀.₅₂ on 4H-SiC", "family": "amorphous insulators on GaN and silicon carbide", "design": {"channel": "4H-SiC", "host": "Al", "guest": "Ta", "share": 0.5, "nitrogen": 0.3}, "what": "one periodic stack of amorphous Al₀.₅Ta₀.₅O₁.₂₂N₀.₅₂ and 4H-SiC(0001), with two interfaces", "formula": "Al20Ta20C120H24N24O56Si120", "method": "Quenched from the melt with the learned potential PET-MAD, and partly relaxed in r²SCAN with the channel's inner planes held. The barriers use this stack's line-up, HSE06 edges for the channel, and dielectric-dependent PBE0 edges for the vibrating glass. The channel is two mirrored halves, whose backs are capped with hydrogen and face each other across a gap.", "check_against_measurements": {"summary": "Barriers for holes were compared with 18 photoemission values from three groups, mostly of simple oxides on GaN. A change of insulator within one group's values was 0.63 eV off, against 1.03 eV for predicting no change, but among the metal oxides alone it was hardly better than predicting no change. Barriers for electrons failed the same check (1.6 eV off, no better than no change), and oxynitrides, the interface's own dipole and the other properties are unchecked.", "properties": {"barrier for holes": {"bar": "missed, with an error in a change of 0.63 eV, where 0.5 was allowed and predicting no change gives 1.03", "least_change_taken_as_resolved": "0.65 eV"}}, "failed": {"barrier for electrons": "an error in a change of 1.63 eV, against a bar of 0.50 and 1.60 for predicting no change"}}, "known_limit": "Against 12 measured cases on GaN and SiC, ten of this method's conduction edges were within about 0.8 eV, as often high as low. MgO's was about 3 eV too low, and that of an oxide of Al and Ti 1.5 eV too high. So a change in the barrier for electrons between insulators was no better than predicting none.", "caveats": ["By our own rule, a cell is partly crystallised if its cations' strongest Bragg peak is over half a perfect crystal's. Glassy ones have 0.15 to 0.4 of it, and some lie between.", "The hybrid's gaps of these glasses can miss those of real films by about 2 eV either way. Silica's is 9.9 eV against a measured 8.9 (Afanas'ev and Stesmans, 2000), and MgO's barriers on GaN are 2.3 eV for holes and 0.1 for electrons, against a measured 1.2 and 2.8 (Supardan and colleagues, 2019)."], "against_photoemission": "This very pair wasn't compared. In the check's Al₂O₃ on 4H-SiC, the insulator's conduction edge over the channel's valence edge is 0.82 eV below one group's measured value, and the barrier for holes is 0.71 eV above one group's measured value. In the check's Al₂Hf₂O₇ on 4H-SiC, the insulator's conduction edge over the channel's valence edge is 0.24 eV below one group's measured value, and the barrier for holes is 1.01 eV above one group's measured value. Nitrogen moves the valence edge, and this design may miss by another amount.", "quench_ps": 14.1, "partly_crystallised": false, "strongest_bragg_peak_of_the_cations": 0.362, "barriers_ev": {"electrons": -0.278, "holes": 1.619}, "r2scan_gap_at_one_k_point_ev": 1.577, "largest_force_left_ev_angstrom": 0.213, "structure_from_learned_potential": {"lattice_angstrom": [[9.228, 5.328, 0.0], [-9.228, 5.328, 0.0], [0.0, 0.0, 45.154]], "sites_fractional": [["Si", 0.0074, 0.5043, 0.6088], ["Si", 0.1669, 0.8375, 0.608], ["Si", 0.0005, 0.0043, 0.6061], ["Si", 0.1714, 0.3402, 0.6071], ["Si", 0.3379, 0.676, 0.6067], ["Si", 0.3342, 0.1699, 0.6052], ["Si", 0.5025, 0.5035, 0.6076], ["Si", 0.667, 0.8402, 0.6083], ["Si", 0.4981, 0.0038, 0.6063], ["Si", 0.6668, 0.3359, 0.6068], ["Si", 0.8301, 0.668, 0.6091], ["Si", 0.8349, 0.1751, 0.6072], ["C", 0.1671, 0.6703, 0.5933], ["C", 0.3323, 0.0026, 0.5922], ["C", 0.1678, 0.1712, 0.593], ["C", 0.3373, 0.5061, 0.5933], ["C", 0.503, 0.8407, 0.5927], ["C", 0.5025, 0.3375, 0.5923], ["C", 0.6663, 0.6703, 0.5935], ["C", 0.8343, 0.0071, 0.5932], ["C", 0.666, 0.1699, 0.5931], ["C", 0.8366, 0.5026, 0.5952], ["C", 0.9983, 0.8341, 0.5938], ["C", 0.0038, 0.3383, 0.5933], ["Si", 0.1661, 0.6668, 0.5516], ["Si", 0.3329, 0.9999, 0.5509], ["Si", 0.1665, 0.1674, 0.5511], ["Si", 0.3343, 0.5012, 0.5515], ["Si", 0.5007, 0.8346, 0.5512], ["Si", 0.5008, 0.3343, 0.5509], ["Si", 0.6665, 0.6673, 0.5518], ["Si", 0.8331, 0.0012, 0.5515], ["Si", 0.6663, 0.167, 0.5512], ["Si", 0.8342, 0.5009, 0.552], ["Si", 0.9993, 0.8328, 0.5517], ["Si", 0.001, 0.3344, 0.5514], ["C", 0.1667, 0.5, 0.5373], ["C", 0.3333, 0.8333, 0.5373], ["C", 0.1667, 1.0, 0.5373], ["C", 0.3333, 0.3333, 0.5373], ["C", 0.5, 0.6667, 0.5373], ["C", 0.5, 0.1667, 0.5373], ["C", 0.6667, 0.5, 0.5373], ["C", 0.8333, 0.8333, 0.5373], ["C", 0.6667, 1.0, 0.5373], ["C", 0.8333, 0.3333, 0.5373], ["C", 0.0, 0.6667, 0.5373], ["C", 0.0, 0.1667, 0.5373], ["Si", 0.1667, 0.5, 0.4954], ["Si", 0.3333, 0.8333, 0.4954], ["Si", 0.1667, 1.0, 0.4954], ["Si", 0.3333, 0.3333, 0.4954], ["Si", 0.5, 0.6667, 0.4954], ["Si", 0.5, 0.1667, 0.4954], ["Si", 0.6667, 0.5, 0.4954], ["Si", 0.8333, 0.8333, 0.4954], ["Si", 0.6667, 1.0, 0.4954], ["Si", 0.8333, 0.3333, 0.4954], ["Si", 0.0, 0.6667, 0.4954], ["Si", 0.0, 0.1667, 0.4954], ["C", 0.1667, 0.6667, 0.4814], ["C", 0.3333, 0.0, 0.4814], ["C", 0.1667, 0.1667, 0.4814], ["C", 0.3333, 0.5, 0.4814], ["C", 0.5, 0.8333, 0.4814], ["C", 0.5, 0.3333, 0.4814], ["C", 0.6667, 0.6667, 0.4814], ["C", 0.8333, 0.0, 0.4814], ["C", 0.6667, 0.1667, 0.4814], ["C", 0.8333, 0.5, 0.4814], ["C", 0.0, 0.8333, 0.4814], ["C", 0.0, 0.3333, 0.4814], ["Si", 0.1667, 0.6667, 0.4396], ["Si", 0.3333, 0.0, 0.4396], ["Si", 0.1667, 0.1667, 0.4396], ["Si", 0.3333, 0.5, 0.4396], ["Si", 0.5, 0.8333, 0.4396], ["Si", 0.5, 0.3333, 0.4396], ["Si", 0.6667, 0.6667, 0.4396], ["Si", 0.8333, 0.0, 0.4396], ["Si", 0.6667, 0.1667, 0.4396], ["Si", 0.8333, 0.5, 0.4396], ["Si", 0.0, 0.8333, 0.4396], ["Si", 0.0, 0.3333, 0.4396], ["C", 1.0, 0.5, 0.4258], ["C", 0.1667, 0.8333, 0.4258], ["C", 0.0, 0.0, 0.4258], ["C", 0.1667, 0.3333, 0.4258], ["C", 0.3333, 0.6667, 0.4258], ["C", 0.3333, 0.1667, 0.4258], ["C", 0.5, 0.5, 0.4258], ["C", 0.6667, 0.8333, 0.4258], ["C", 0.5, 1.0, 0.4258], ["C", 0.6667, 0.3333, 0.4258], ["C", 0.8333, 0.6667, 0.4258], ["C", 0.8333, 0.1667, 0.4258], ["Si", 1.0, 0.5, 0.3839], ["Si", 0.1667, 0.8333, 0.3839], ["Si", 0.0, 0.0, 0.3839], ["Si", 0.1667, 0.3333, 0.3839], ["Si", 0.3333, 0.6667, 0.3839], ["Si", 0.3333, 0.1667, 0.3839], ["Si", 0.5, 0.5, 0.3839], ["Si", 0.6667, 0.8333, 0.3839], ["Si", 0.5, 1.0, 0.3839], ["Si", 0.6667, 0.3333, 0.3839], ["Si", 0.8333, 0.6667, 0.3839], ["Si", 0.8333, 0.1667, 0.3839], ["C", 0.1667, 0.6667, 0.3699], ["C", 0.3333, 0.0, 0.3699], ["C", 0.1667, 0.1667, 0.3699], ["C", 0.3333, 0.5, 0.3699], ["C", 0.5, 0.8333, 0.3699], ["C", 0.5, 0.3333, 0.3699], ["C", 0.6667, 0.6667, 0.3699], ["C", 0.8333, 0.0, 0.3699], ["C", 0.6667, 0.1667, 0.3699], ["C", 0.8333, 0.5, 0.3699], ["C", 0.0, 0.8333, 0.3699], ["C", 0.0, 0.3333, 0.3699], ["H", 0.1667, 0.6667, 0.3462], ["H", 0.3333, 0.0, 0.3462], ["H", 0.1667, 0.1667, 0.3462], ["H", 0.3333, 0.5, 0.3462], ["H", 0.5, 0.8333, 0.3462], ["H", 0.5, 0.3333, 0.3462], ["H", 0.6667, 0.6667, 0.3462], ["H", 0.8333, 0.0, 0.3462], ["H", 0.6667, 0.1667, 0.3462], ["H", 0.8333, 0.5, 0.3462], ["H", 0.0, 0.8333, 0.3462], ["H", 0.0, 0.3333, 0.3462], ["Si", 0.0025, 0.5035, 0.9998], ["Si", 0.1678, 0.8393, 0.0023], ["Si", 0.9975, 0.9981, 0.9994], ["Si", 0.1637, 0.332, 0.9987], ["Si", 0.3332, 0.6697, 0.9987], ["Si", 0.3365, 0.1732, 0.0004], ["Si", 0.5004, 0.5, 0.0005], ["Si", 0.6626, 0.8352, 0.002], ["Si", 0.4976, 0.0041, 0.995], ["Si", 0.6684, 0.3368, 0.0001], ["Si", 0.8344, 0.6716, 0.0016], ["Si", 0.8315, 0.1673, 0.9998], ["C", 0.1682, 0.6702, 0.0143], ["C", 0.3349, 0.0053, 0.0134], ["C", 0.1648, 0.1658, 0.0134], ["C", 0.3317, 0.5006, 0.0125], ["C", 0.4973, 0.8365, 0.0136], ["C", 0.5025, 0.3364, 0.015], ["C", 0.666, 0.6687, 0.0148], ["C", 0.8327, 0.0, 0.0142], ["C", 0.665, 0.1682, 0.0127], ["C", 0.8346, 0.5036, 0.0138], ["C", 0.9999, 0.836, 0.0147], ["C", 0.9994, 0.3352, 0.0139], ["Si", 0.1674, 0.667, 0.0558], ["Si", 0.3347, 0.0012, 0.0553], ["Si", 0.1661, 0.1664, 0.0553], ["Si", 0.3327, 0.5002, 0.055], ["Si", 0.4991, 0.8343, 0.0552], ["Si", 0.5005, 0.3337, 0.0561], ["Si", 0.6662, 0.6667, 0.0562], ["Si", 0.8335, 0.0002, 0.0558], ["Si", 0.6657, 0.1663, 0.0549], ["Si", 0.8334, 0.5002, 0.0558], ["Si", 1.0, 0.8343, 0.0563], ["Si", 1.0, 0.3338, 0.0554], ["C", 0.1667, 0.5, 0.0696], ["C", 0.3333, 0.8333, 0.0696], ["C", 0.1667, 1.0, 0.0696], ["C", 0.3333, 0.3333, 0.0696], ["C", 0.5, 0.6667, 0.0696], ["C", 0.5, 0.1667, 0.0696], ["C", 0.6667, 0.5, 0.0696], ["C", 0.8333, 0.8333, 0.0696], ["C", 0.6667, 1.0, 0.0696], ["C", 0.8333, 0.3333, 0.0696], ["C", 0.0, 0.6667, 0.0696], ["C", 0.0, 0.1667, 0.0696], ["Si", 0.1667, 0.5, 0.1115], ["Si", 0.3333, 0.8333, 0.1115], ["Si", 0.1667, 1.0, 0.1115], ["Si", 0.3333, 0.3333, 0.1115], ["Si", 0.5, 0.6667, 0.1115], ["Si", 0.5, 0.1667, 0.1115], ["Si", 0.6667, 0.5, 0.1115], ["Si", 0.8333, 0.8333, 0.1115], ["Si", 0.6667, 1.0, 0.1115], ["Si", 0.8333, 0.3333, 0.1115], ["Si", 0.0, 0.6667, 0.1115], ["Si", 0.0, 0.1667, 0.1115], ["C", 0.1667, 0.6667, 0.1255], ["C", 0.3333, 0.0, 0.1255], ["C", 0.1667, 0.1667, 0.1255], ["C", 0.3333, 0.5, 0.1255], ["C", 0.5, 0.8333, 0.1255], ["C", 0.5, 0.3333, 0.1255], ["C", 0.6667, 0.6667, 0.1255], ["C", 0.8333, 0.0, 0.1255], ["C", 0.6667, 0.1667, 0.1255], ["C", 0.8333, 0.5, 0.1255], ["C", 0.0, 0.8333, 0.1255], ["C", 0.0, 0.3333, 0.1255], ["Si", 0.1667, 0.6667, 0.1673], ["Si", 0.3333, 0.0, 0.1673], ["Si", 0.1667, 0.1667, 0.1673], ["Si", 0.3333, 0.5, 0.1673], ["Si", 0.5, 0.8333, 0.1673], ["Si", 0.5, 0.3333, 0.1673], ["Si", 0.6667, 0.6667, 0.1673], ["Si", 0.8333, 0.0, 0.1673], ["Si", 0.6667, 0.1667, 0.1673], ["Si", 0.8333, 0.5, 0.1673], ["Si", 0.0, 0.8333, 0.1673], ["Si", 0.0, 0.3333, 0.1673], ["C", 1.0, 0.5, 0.1811], ["C", 0.1667, 0.8333, 0.1811], ["C", 0.0, 0.0, 0.1811], ["C", 0.1667, 0.3333, 0.1811], ["C", 0.3333, 0.6667, 0.1811], ["C", 0.3333, 0.1667, 0.1811], ["C", 0.5, 0.5, 0.1811], ["C", 0.6667, 0.8333, 0.1811], ["C", 0.5, 1.0, 0.1811], ["C", 0.6667, 0.3333, 0.1811], ["C", 0.8333, 0.6667, 0.1811], ["C", 0.8333, 0.1667, 0.1811], ["Si", 1.0, 0.5, 0.223], ["Si", 0.1667, 0.8333, 0.223], ["Si", 0.0, 0.0, 0.223], ["Si", 0.1667, 0.3333, 0.223], ["Si", 0.3333, 0.6667, 0.223], ["Si", 0.3333, 0.1667, 0.223], ["Si", 0.5, 0.5, 0.223], ["Si", 0.6667, 0.8333, 0.223], ["Si", 0.5, 1.0, 0.223], ["Si", 0.6667, 0.3333, 0.223], ["Si", 0.8333, 0.6667, 0.223], ["Si", 0.8333, 0.1667, 0.223], ["C", 0.1667, 0.6667, 0.237], ["C", 0.3333, 0.0, 0.237], ["C", 0.1667, 0.1667, 0.237], ["C", 0.3333, 0.5, 0.237], ["C", 0.5, 0.8333, 0.237], ["C", 0.5, 0.3333, 0.237], ["C", 0.6667, 0.6667, 0.237], ["C", 0.8333, 0.0, 0.237], ["C", 0.6667, 0.1667, 0.237], ["C", 0.8333, 0.5, 0.237], ["C", 0.0, 0.8333, 0.237], ["C", 0.0, 0.3333, 0.237], ["H", 0.1667, 0.6667, 0.2607], ["H", 0.3333, 0.0, 0.2607], ["H", 0.1667, 0.1667, 0.2607], ["H", 0.3333, 0.5, 0.2607], ["H", 0.5, 0.8333, 0.2607], ["H", 0.5, 0.3333, 0.2607], ["H", 0.6667, 0.6667, 0.2607], ["H", 0.8333, 0.0, 0.2607], ["H", 0.6667, 0.1667, 0.2607], ["H", 0.8333, 0.5, 0.2607], ["H", 0.0, 0.8333, 0.2607], ["H", 0.0, 0.3333, 0.2607], ["O", 0.3796, 0.8893, 0.7501], ["Ta", 0.1058, 0.2687, 0.7109], ["Ta", 0.0322, 0.0592, 0.8786], ["Ta", 0.8129, 0.8795, 0.8278], ["Ta", 0.8328, 0.8447, 0.6623], ["O", 0.4837, 0.0146, 0.6432], ["O", 0.477, 0.4543, 0.9049], ["N", 0.0083, 0.523, 0.9622], ["O", 0.9873, 0.992, 0.9618], ["O", 0.3677, 0.1697, 0.804], ["O", 0.1923, 0.3536, 0.6434], ["Al", 0.8255, 0.0041, 0.7192], ["O", 0.582, 0.0039, 0.7939], ["O", 0.9646, 0.1466, 0.9105], ["Ta", 0.5211, 0.8421, 0.7674], ["Al", 0.6641, 0.6734, 0.9488], ["Al", 0.9532, 0.6934, 0.7907], ["O", 0.4852, 0.3136, 0.6852], ["O", 0.8456, 0.8592, 0.7055], ["Ta", 0.6484, 0.5382, 0.8826], ["O", 0.6638, 0.2844, 0.818], ["N", 0.3296, 0.6835, 0.9601], ["O", 0.6767, 0.3528, 0.9631], ["N", 0.3622, 0.0544, 0.8551], ["N", 0.8598, 0.2785, 0.7723], ["Al", 0.3231, 0.8611, 0.6654], ["N", 0.8317, 0.4934, 0.6921], ["O", 0.5436, 0.8438, 0.9081], ["N", 0.6444, 0.7043, 0.8555], ["O", 0.0459, 0.4175, 0.6977], ["N", 0.0531, 0.9978, 0.8382], ["Ta", 0.4814, 0.6342, 0.8256], ["N", 0.1933, 0.1803, 0.6924], ["Al", 0.4907, 0.2293, 0.8356], ["N", 0.1355, 0.3692, 0.8068], ["N", 0.6815, 0.8546, 0.6457], ["O", 0.9036, 0.1588, 0.6953], ["O", 0.8603, 0.3294, 0.9134], ["O", 0.1748, 0.337, 0.7522], ["O", 0.1465, 0.3069, 0.9632], ["Al", 0.9917, 0.1595, 0.9488], ["O", 0.6462, 0.8171, 0.9647], ["Ta", 0.5477, 0.0697, 0.7231], ["Al", 0.833, 0.4175, 0.8354], ["Al", 0.6736, 0.1861, 0.787], ["N", 0.447, 0.6381, 0.749], ["O", 0.1331, 0.8525, 0.7858], ["N", 0.4933, 0.996, 0.958], ["O", 0.0626, 0.7946, 0.7223], ["Ta", 0.4294, 0.0157, 0.8947], ["N", 0.9772, 0.6568, 0.9185], ["O", 0.6394, 0.8017, 0.8011], ["Ta", 0.1684, 0.6978, 0.9435], ["Ta", 0.8636, 0.6493, 0.7174], ["O", 0.1314, 0.5654, 0.7605], ["O", 0.8819, 0.0512, 0.8035], ["O", 0.5004, 0.481, 0.6442], ["Al", 0.3306, 0.3335, 0.6642], ["O", 0.3459, 0.183, 0.6414], ["O", 0.1613, 0.2619, 0.8683], ["O", 0.4251, 0.1691, 0.9116], ["O", 0.3663, 0.699, 0.8008], ["Al", 0.4901, 0.1716, 0.6622], ["Ta", 0.9926, 0.214, 0.7802], ["Al", 0.6768, 0.8257, 0.8897], ["Ta", 0.1289, 0.3968, 0.8486], ["O", 0.6958, 0.4441, 0.9147], ["N", 0.3178, 0.4666, 0.6948], ["O", 0.3622, 0.2038, 0.9647], ["O", 0.8342, 0.2084, 0.6426], ["O", 0.5644, 0.1965, 0.7568], ["N", 0.3971, 0.0347, 0.695], ["O", 0.9942, 0.9959, 0.6424], ["Ta", 0.2049, 0.9689, 0.8258], ["O", 0.0201, 0.494, 0.6459], ["O", 0.2762, 0.077, 0.7458], ["N", 0.7496, 0.7331, 0.9126], ["N", 0.3415, 0.6972, 0.6437], ["O", 0.859, 0.7471, 0.8129], ["O", 0.831, 0.6943, 0.965], ["Al", 0.8481, 0.4566, 0.9364], ["O", 0.1291, 0.7885, 0.8447], ["O", 0.6841, 0.202, 0.6965], ["N", 0.8061, 0.6623, 0.6474], ["N", 0.6203, 0.0988, 0.8814], ["Al", 0.5079, 0.8454, 0.9459], ["N", 0.9093, 0.3065, 0.8507], ["Ta", 0.8216, 0.1892, 0.8859], ["O", 0.8418, 0.157, 0.9644], ["Al", 0.2063, 0.8861, 0.7472], ["O", 0.1801, 0.8471, 0.6436], ["O", 0.1058, 0.534, 0.8768], ["O", 0.8476, 0.5491, 0.863], ["Al", 0.9378, 0.8069, 0.9318], ["O", 0.4315, 0.4849, 0.8006], ["Al", 0.6564, 0.4892, 0.6695], ["Ta", 0.867, 0.3355, 0.6759], ["O", 0.9471, 0.5356, 0.8072], ["N", 0.8272, 0.984, 0.8682], ["O", 0.0577, 0.9406, 0.9048], ["Al", 0.9447, 0.4752, 0.7689], ["O", 0.252, 0.8085, 0.9033], ["N", 0.8619, 0.584, 0.757], ["O", 0.3273, 0.5585, 0.8524], ["O", 0.5533, 0.395, 0.8533], ["Al", 0.473, 0.5179, 0.7213], ["Ta", 0.2764, 0.5271, 0.773], ["Al", 0.4099, 0.223, 0.7667], ["O", 0.6476, 0.5872, 0.7041], ["Al", 0.3415, 0.18, 0.7111], ["O", 0.4303, 0.3471, 0.7395], ["Ta", 0.2264, 0.5637, 0.6734], ["Ta", 0.0518, 0.6689, 0.8796], ["N", 0.6455, 0.9579, 0.7338], ["Ta", 0.5047, 0.3436, 0.938], ["O", 0.1532, 0.8397, 0.9653], ["O", 0.6571, 0.3295, 0.6445], ["O", 0.2582, 0.7247, 0.6947], ["O", 0.9749, 0.1014, 0.7438], ["N", 0.5199, 0.5026, 0.9627]]}, "structure_after_r2scan": {"lattice_angstrom": [[9.228, 5.328, 0.0], [-9.228, 5.328, 0.0], [0.0, 0.0, 45.154]], "sites_fractional": [["Si", 0.0065, 0.5006, 0.6078], ["Si", 0.1683, 0.8336, 0.608], ["Si", 0.0008, 0.9996, 0.6056], ["Si", 0.1709, 0.335, 0.6065], ["Si", 0.3371, 0.6688, 0.607], ["Si", 0.3334, 0.1651, 0.6043], ["Si", 0.5022, 0.4983, 0.6075], ["Si", 0.6675, 0.8361, 0.6083], ["Si", 0.498, 0.9988, 0.6056], ["Si", 0.6667, 0.3309, 0.6062], ["Si", 0.831, 0.6669, 0.61], ["Si", 0.8339, 0.1697, 0.6067], ["C", 0.1678, 0.6668, 0.5932], ["C", 0.3324, 0.9988, 0.5919], ["C", 0.1672, 0.1671, 0.5926], ["C", 0.3372, 0.5011, 0.5932], ["C", 0.5021, 0.8351, 0.593], ["C", 0.5025, 0.3335, 0.5922], ["C", 0.6663, 0.6667, 0.594], ["C", 0.8344, 0.0029, 0.5932], ["C", 0.6659, 0.1658, 0.5927], ["C", 0.8357, 0.5001, 0.5955], ["C", 0.9995, 0.8307, 0.5939], ["C", 0.0031, 0.3341, 0.5932], ["Si", 0.1664, 0.6664, 0.5515], ["Si", 0.3327, 0.9992, 0.5507], ["Si", 0.1663, 0.1666, 0.5509], ["Si", 0.3345, 0.5006, 0.5514], ["Si", 0.5005, 0.8334, 0.5513], ["Si", 0.5009, 0.3337, 0.5508], ["Si", 0.6665, 0.6667, 0.552], ["Si", 0.8331, 0.0005, 0.5514], ["Si", 0.6662, 0.1662, 0.551], ["Si", 0.834, 0.5006, 0.552], ["Si", 0.9994, 0.8319, 0.5518], ["Si", 0.0009, 0.3335, 0.5513], ["C", 0.1667, 0.5, 0.5373], ["C", 0.3333, 0.8333, 0.5373], ["C", 0.1667, 1.0, 0.5373], ["C", 0.3333, 0.3333, 0.5373], ["C", 0.5, 0.6667, 0.5373], ["C", 0.5, 0.1667, 0.5373], ["C", 0.6667, 0.5, 0.5373], ["C", 0.8333, 0.8333, 0.5373], ["C", 0.6667, 1.0, 0.5373], ["C", 0.8333, 0.3333, 0.5373], ["C", 0.0, 0.6667, 0.5373], ["C", 0.0, 0.1667, 0.5373], ["Si", 0.1667, 0.5, 0.4954], ["Si", 0.3333, 0.8333, 0.4954], ["Si", 0.1667, 1.0, 0.4954], ["Si", 0.3333, 0.3333, 0.4954], ["Si", 0.5, 0.6667, 0.4954], ["Si", 0.5, 0.1667, 0.4954], ["Si", 0.6667, 0.5, 0.4954], ["Si", 0.8333, 0.8333, 0.4954], ["Si", 0.6667, 1.0, 0.4954], ["Si", 0.8333, 0.3333, 0.4954], ["Si", 0.0, 0.6667, 0.4954], ["Si", 0.0, 0.1667, 0.4954], ["C", 0.1667, 0.6667, 0.4814], ["C", 0.3333, 0.0, 0.4814], ["C", 0.1667, 0.1667, 0.4814], ["C", 0.3333, 0.5, 0.4814], ["C", 0.5, 0.8333, 0.4814], ["C", 0.5, 0.3333, 0.4814], ["C", 0.6667, 0.6667, 0.4814], ["C", 0.8333, 0.0, 0.4814], ["C", 0.6667, 0.1667, 0.4814], ["C", 0.8333, 0.5, 0.4814], ["C", 0.0, 0.8333, 0.4814], ["C", 0.0, 0.3333, 0.4814], ["Si", 0.1667, 0.6667, 0.4396], ["Si", 0.3333, 0.0, 0.4396], ["Si", 0.1667, 0.1667, 0.4396], ["Si", 0.3333, 0.5, 0.4396], ["Si", 0.5, 0.8333, 0.4396], ["Si", 0.5, 0.3333, 0.4396], ["Si", 0.6667, 0.6667, 0.4396], ["Si", 0.8333, 0.0, 0.4396], ["Si", 0.6667, 0.1667, 0.4396], ["Si", 0.8333, 0.5, 0.4396], ["Si", 0.0, 0.8333, 0.4396], ["Si", 0.0, 0.3333, 0.4396], ["C", 1.0, 0.5, 0.4258], ["C", 0.1667, 0.8333, 0.4258], ["C", 0.0, 0.0, 0.4258], ["C", 0.1667, 0.3333, 0.4258], ["C", 0.3333, 0.6667, 0.4258], ["C", 0.3333, 0.1667, 0.4258], ["C", 0.5, 0.5, 0.4258], ["C", 0.6667, 0.8333, 0.4258], ["C", 0.5, 1.0, 0.4258], ["C", 0.6667, 0.3333, 0.4258], ["C", 0.8333, 0.6667, 0.4258], ["C", 0.8333, 0.1667, 0.4258], ["Si", 1.0, 0.5, 0.3839], ["Si", 0.1667, 0.8333, 0.3839], ["Si", 0.0, 0.0, 0.3839], ["Si", 0.1667, 0.3333, 0.3839], ["Si", 0.3333, 0.6667, 0.3839], ["Si", 0.3333, 0.1667, 0.3839], ["Si", 0.5, 0.5, 0.3839], ["Si", 0.6667, 0.8333, 0.3839], ["Si", 0.5, 1.0, 0.3839], ["Si", 0.6667, 0.3333, 0.3839], ["Si", 0.8333, 0.6667, 0.3839], ["Si", 0.8333, 0.1667, 0.3839], ["C", 0.1667, 0.6667, 0.3699], ["C", 0.3333, 0.0, 0.3699], ["C", 0.1667, 0.1667, 0.3699], ["C", 0.3333, 0.5, 0.3699], ["C", 0.5, 0.8333, 0.3699], ["C", 0.5, 0.3333, 0.3699], ["C", 0.6667, 0.6667, 0.3699], ["C", 0.8333, 0.0, 0.3699], ["C", 0.6667, 0.1667, 0.3699], ["C", 0.8333, 0.5, 0.3699], ["C", 0.0, 0.8333, 0.3699], ["C", 0.0, 0.3333, 0.3699], ["H", 0.1667, 0.6667, 0.3462], ["H", 0.3333, 0.0, 0.3462], ["H", 0.1667, 0.1667, 0.3462], ["H", 0.3333, 0.5, 0.3462], ["H", 0.5, 0.8333, 0.3462], ["H", 0.5, 0.3333, 0.3462], ["H", 0.6667, 0.6667, 0.3462], ["H", 0.8333, 0.0, 0.3462], ["H", 0.6667, 0.1667, 0.3462], ["H", 0.8333, 0.5, 0.3462], ["H", 0.0, 0.8333, 0.3462], ["H", 0.0, 0.3333, 0.3462], ["Si", 0.9984, 0.4979, 0.0004], ["Si", 0.1643, 0.8347, 0.0019], ["Si", 0.998, 0.9982, 0.9999], ["Si", 0.1619, 0.3289, 0.9989], ["Si", 0.3294, 0.6629, 0.9994], ["Si", 0.3339, 0.1709, 0.0006], ["Si", 0.4988, 0.4966, 0.0003], ["Si", 0.6644, 0.8323, 0.0022], ["Si", 0.4956, 0.0002, 0.9941], ["Si", 0.6665, 0.3339, 0.0002], ["Si", 0.8344, 0.6696, 0.0016], ["Si", 0.8312, 0.1646, 0.9999], ["C", 0.1655, 0.6667, 0.0143], ["C", 0.3338, 0.0015, 0.0123], ["C", 0.1649, 0.1649, 0.0139], ["C", 0.3306, 0.4969, 0.0128], ["C", 0.497, 0.8347, 0.0124], ["C", 0.5013, 0.3335, 0.015], ["C", 0.6655, 0.666, 0.0146], ["C", 0.8313, 0.9979, 0.0144], ["C", 0.6624, 0.164, 0.0118], ["C", 0.8322, 0.5008, 0.0138], ["C", 0.9991, 0.8341, 0.0147], ["C", 0.9978, 0.3319, 0.0142], ["Si", 0.1665, 0.6662, 0.0559], ["Si", 0.3346, 0.0005, 0.0551], ["Si", 0.1662, 0.1663, 0.0556], ["Si", 0.3324, 0.499, 0.0552], ["Si", 0.4991, 0.8345, 0.0551], ["Si", 0.5004, 0.3335, 0.0561], ["Si", 0.6663, 0.6661, 0.0562], ["Si", 0.8332, 0.9998, 0.0559], ["Si", 0.6649, 0.1652, 0.0548], ["Si", 0.8329, 0.4999, 0.0558], ["Si", 0.9998, 0.8338, 0.0563], ["Si", 0.9998, 0.3331, 0.0556], ["C", 0.1667, 0.5, 0.0696], ["C", 0.3333, 0.8333, 0.0696], ["C", 0.1667, 1.0, 0.0696], ["C", 0.3333, 0.3333, 0.0696], ["C", 0.5, 0.6667, 0.0696], ["C", 0.5, 0.1667, 0.0696], ["C", 0.6667, 0.5, 0.0696], ["C", 0.8333, 0.8333, 0.0696], ["C", 0.6667, 1.0, 0.0696], ["C", 0.8333, 0.3333, 0.0696], ["C", 0.0, 0.6667, 0.0696], ["C", 0.0, 0.1667, 0.0696], ["Si", 0.1667, 0.5, 0.1115], ["Si", 0.3333, 0.8333, 0.1115], ["Si", 0.1667, 1.0, 0.1115], ["Si", 0.3333, 0.3333, 0.1115], ["Si", 0.5, 0.6667, 0.1115], ["Si", 0.5, 0.1667, 0.1115], ["Si", 0.6667, 0.5, 0.1115], ["Si", 0.8333, 0.8333, 0.1115], ["Si", 0.6667, 1.0, 0.1115], ["Si", 0.8333, 0.3333, 0.1115], ["Si", 0.0, 0.6667, 0.1115], ["Si", 0.0, 0.1667, 0.1115], ["C", 0.1667, 0.6667, 0.1255], ["C", 0.3333, 0.0, 0.1255], ["C", 0.1667, 0.1667, 0.1255], ["C", 0.3333, 0.5, 0.1255], ["C", 0.5, 0.8333, 0.1255], ["C", 0.5, 0.3333, 0.1255], ["C", 0.6667, 0.6667, 0.1255], ["C", 0.8333, 0.0, 0.1255], ["C", 0.6667, 0.1667, 0.1255], ["C", 0.8333, 0.5, 0.1255], ["C", 0.0, 0.8333, 0.1255], ["C", 0.0, 0.3333, 0.1255], ["Si", 0.1667, 0.6667, 0.1673], ["Si", 0.3333, 0.0, 0.1673], ["Si", 0.1667, 0.1667, 0.1673], ["Si", 0.3333, 0.5, 0.1673], ["Si", 0.5, 0.8333, 0.1673], ["Si", 0.5, 0.3333, 0.1673], ["Si", 0.6667, 0.6667, 0.1673], ["Si", 0.8333, 0.0, 0.1673], ["Si", 0.6667, 0.1667, 0.1673], ["Si", 0.8333, 0.5, 0.1673], ["Si", 0.0, 0.8333, 0.1673], ["Si", 0.0, 0.3333, 0.1673], ["C", 1.0, 0.5, 0.1811], ["C", 0.1667, 0.8333, 0.1811], ["C", 0.0, 0.0, 0.1811], ["C", 0.1667, 0.3333, 0.1811], ["C", 0.3333, 0.6667, 0.1811], ["C", 0.3333, 0.1667, 0.1811], ["C", 0.5, 0.5, 0.1811], ["C", 0.6667, 0.8333, 0.1811], ["C", 0.5, 1.0, 0.1811], ["C", 0.6667, 0.3333, 0.1811], ["C", 0.8333, 0.6667, 0.1811], ["C", 0.8333, 0.1667, 0.1811], ["Si", 1.0, 0.5, 0.223], ["Si", 0.1667, 0.8333, 0.223], ["Si", 0.0, 0.0, 0.223], ["Si", 0.1667, 0.3333, 0.223], ["Si", 0.3333, 0.6667, 0.223], ["Si", 0.3333, 0.1667, 0.223], ["Si", 0.5, 0.5, 0.223], ["Si", 0.6667, 0.8333, 0.223], ["Si", 0.5, 1.0, 0.223], ["Si", 0.6667, 0.3333, 0.223], ["Si", 0.8333, 0.6667, 0.223], ["Si", 0.8333, 0.1667, 0.223], ["C", 0.1667, 0.6667, 0.237], ["C", 0.3333, 0.0, 0.237], ["C", 0.1667, 0.1667, 0.237], ["C", 0.3333, 0.5, 0.237], ["C", 0.5, 0.8333, 0.237], ["C", 0.5, 0.3333, 0.237], ["C", 0.6667, 0.6667, 0.237], ["C", 0.8333, 0.0, 0.237], ["C", 0.6667, 0.1667, 0.237], ["C", 0.8333, 0.5, 0.237], ["C", 0.0, 0.8333, 0.237], ["C", 0.0, 0.3333, 0.237], ["H", 0.1667, 0.6667, 0.2607], ["H", 0.3333, 0.0, 0.2607], ["H", 0.1667, 0.1667, 0.2607], ["H", 0.3333, 0.5, 0.2607], ["H", 0.5, 0.8333, 0.2607], ["H", 0.5, 0.3333, 0.2607], ["H", 0.6667, 0.6667, 0.2607], ["H", 0.8333, 0.0, 0.2607], ["H", 0.6667, 0.1667, 0.2607], ["H", 0.8333, 0.5, 0.2607], ["H", 0.0, 0.8333, 0.2607], ["H", 0.0, 0.3333, 0.2607], ["O", 0.368, 0.8632, 0.7506], ["Ta", 0.08, 0.2166, 0.7095], ["Ta", 0.0225, 0.036, 0.8789], ["Ta", 0.8041, 0.8562, 0.828], ["Ta", 0.8381, 0.8525, 0.6643], ["O", 0.4832, 0.0038, 0.6424], ["O", 0.4696, 0.434, 0.904], ["N", 0.9988, 0.5099, 0.9626], ["O", 0.9895, 0.9977, 0.9635], ["O", 0.3585, 0.1454, 0.8035], ["O", 0.1921, 0.3453, 0.6429], ["Al", 0.8103, 0.9551, 0.7229], ["O", 0.5667, 0.976, 0.795], ["O", 0.9529, 0.1244, 0.9112], ["Ta", 0.5031, 0.8152, 0.7679], ["Al", 0.6639, 0.6654, 0.9488], ["Al", 0.9465, 0.6721, 0.7916], ["O", 0.4816, 0.2942, 0.6847], ["O", 0.83, 0.8118, 0.7097], ["Ta", 0.6422, 0.5175, 0.8812], ["O", 0.6525, 0.2571, 0.8195], ["N", 0.3245, 0.6717, 0.9611], ["O", 0.6717, 0.3427, 0.963], ["N", 0.3434, 0.0406, 0.8561], ["N", 0.8453, 0.2528, 0.7724], ["Al", 0.3224, 0.8385, 0.6648], ["N", 0.8253, 0.4844, 0.6905], ["O", 0.5333, 0.8166, 0.9093], ["N", 0.6336, 0.6804, 0.8557], ["O", 0.0231, 0.3615, 0.6939], ["N", 0.0324, 0.9664, 0.8393], ["Ta", 0.4723, 0.6019, 0.8241], ["N", 0.1937, 0.158, 0.6915], ["Al", 0.4767, 0.2057, 0.8362], ["N", 0.1219, 0.3426, 0.8064], ["N", 0.6856, 0.851, 0.6459], ["O", 0.8964, 0.0671, 0.6922], ["O", 0.8636, 0.3176, 0.9136], ["O", 0.1528, 0.3075, 0.7506], ["O", 0.143, 0.3065, 0.9633], ["Al", 0.9891, 0.1553, 0.9491], ["O", 0.6476, 0.8109, 0.9647], ["Ta", 0.5563, 0.0552, 0.7228], ["Al", 0.8231, 0.3938, 0.8358], ["Al", 0.6603, 0.1588, 0.7883], ["N", 0.4329, 0.6121, 0.7489], ["O", 0.1231, 0.8286, 0.7856], ["N", 0.4865, 0.9817, 0.9538], ["O", 0.0583, 0.7735, 0.7222], ["Ta", 0.441, 0.9968, 0.9095], ["N", 0.9705, 0.6338, 0.9179], ["O", 0.6273, 0.7729, 0.801], ["Ta", 0.1598, 0.6802, 0.9445], ["Ta", 0.858, 0.636, 0.7184], ["O", 0.118, 0.5389, 0.7604], ["O", 0.8669, 0.0249, 0.8033], ["O", 0.4999, 0.4712, 0.6443], ["Al", 0.3284, 0.3195, 0.664], ["O", 0.3429, 0.1736, 0.6407], ["O", 0.1497, 0.2379, 0.8682], ["O", 0.4144, 0.1519, 0.9142], ["O", 0.3531, 0.6659, 0.8005], ["Al", 0.4822, 0.1559, 0.6608], ["Ta", 0.978, 0.1889, 0.7803], ["Al", 0.6664, 0.804, 0.8891], ["Ta", 0.119, 0.3723, 0.8484], ["O", 0.6887, 0.426, 0.9142], ["N", 0.3129, 0.4456, 0.6941], ["O", 0.3568, 0.1984, 0.9651], ["O", 0.8299, 0.1971, 0.6425], ["O", 0.5574, 0.173, 0.7573], ["N", 0.4084, 0.02, 0.6945], ["O", 0.9968, 0.9891, 0.6419], ["Ta", 0.2002, 0.9516, 0.8275], ["O", 0.0163, 0.4877, 0.645], ["O", 0.2709, 0.0533, 0.7447], ["N", 0.7409, 0.7117, 0.9117], ["N", 0.3373, 0.6798, 0.6444], ["O", 0.8447, 0.7197, 0.8131], ["O", 0.8317, 0.6896, 0.9645], ["Al", 0.8416, 0.4387, 0.936], ["O", 0.1232, 0.7634, 0.8439], ["O", 0.7103, 0.1889, 0.7001], ["N", 0.81, 0.668, 0.6484], ["N", 0.6124, 0.0842, 0.8869], ["Al", 0.5, 0.8168, 0.9468], ["N", 0.8992, 0.2833, 0.8514], ["Ta", 0.8144, 0.1699, 0.8872], ["O", 0.8387, 0.155, 0.9645], ["Al", 0.1975, 0.863, 0.7481], ["O", 0.1844, 0.8394, 0.6437], ["O", 0.1037, 0.5144, 0.8762], ["O", 0.8421, 0.529, 0.8633], ["Al", 0.9266, 0.7765, 0.9289], ["O", 0.4178, 0.4524, 0.7988], ["Al", 0.6526, 0.4847, 0.6692], ["Ta", 0.8566, 0.3378, 0.6728], ["O", 0.9348, 0.5101, 0.8073], ["N", 0.816, 0.9622, 0.8684], ["O", 0.0494, 0.9186, 0.9054], ["Al", 0.9315, 0.4512, 0.7691], ["O", 0.2466, 0.7903, 0.9053], ["N", 0.8535, 0.565, 0.7573], ["O", 0.3191, 0.5294, 0.8511], ["O", 0.5442, 0.3801, 0.8513], ["Al", 0.4619, 0.4932, 0.7215], ["Ta", 0.2613, 0.4954, 0.7718], ["Al", 0.4017, 0.1973, 0.7665], ["O", 0.634, 0.5581, 0.7049], ["Al", 0.3433, 0.1628, 0.7112], ["O", 0.4201, 0.322, 0.7395], ["Ta", 0.2184, 0.5381, 0.6733], ["Ta", 0.0515, 0.6498, 0.879], ["N", 0.6351, 0.928, 0.7349], ["Ta", 0.4999, 0.3354, 0.9378], ["O", 0.1516, 0.8289, 0.965], ["O", 0.6577, 0.3197, 0.6446], ["O", 0.245, 0.6977, 0.6942], ["O", 0.9621, 0.0685, 0.745], ["N", 0.5176, 0.4967, 0.9624]]}, "definitions": "The barrier for holes is the channel's valence edge less the insulator's, and that for electrons is the insulator's conduction edge less the channel's. By our own rule, the glass's valence edge passes over one filled level for every 20 anions, which in oxides usually puts it 0.2 to 0.7 eV under the highest, and with nitrogen can put it further. Its conduction edge passes over up to as many empty levels that are spread over fewer than ten atoms.", "run_times": ["r²SCAN and HSE06 on the channel's crystal (8 atoms): 8 s on 16 vCPUs (Intel Xeon).", "melt, quench and vibrations of the glass with PET-MAD, 6 runs (115 atoms): 1,092 to 2,468 s each on 4 vCPUs (AMD EPYC, Intel Xeon).", "r²SCAN relaxation of the glass in the DFT code, 6 runs (115 atoms): 115 to 683 s each on 16 vCPUs (AMD EPYC).", "levels of the glass in the DFT code, once with HSE06 and twice with dielectric-dependent PBE0, 6 runs (115 atoms): 207 to 1,092 s each on 16 vCPUs (AMD EPYC).", "melt and quench of the insulator on the channel with PET-MAD, 10 runs (288 atoms): 711 to 1,909 s each on 16 vCPUs (AMD EPYC, Intel Xeon).", "r²SCAN relaxation of the stack in the DFT code, 10 runs (384 atoms): 188 to 749 s each on 16 vCPUs (AMD EPYC, Intel Xeon)."]}